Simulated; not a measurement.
{"formula": "YPtCu", "space_group": "Cmcm", "property": "Bader charges", "method": {"name": "r²SCAN, with Bader's analysis of the density", "program": "our DFT code", "known_error": "In our tests on over 100 crystals, our DFT code's and VASP's mean charges of an element differed by 0.01 e in the median, and by about 0.3 e at most, in perchlorates, where our DFT code's match a calculation with all the electrons."}, "notes": ["A Bader charge is not an oxidation state: in a salt it's usually smaller, and in an alloy it also counts how the atoms share the space.", "Our own script averages the atoms' charges, and gives any maximum of the density on a bond between two like atoms of a non-metal or metalloid to those atoms.", "Electrons between the atoms, as in an electride, count as an atom's unless the density has a maximum there.", "The values leave out spin–orbit coupling."], "structure": {"cell": {"a": 4.186, "b": 9.788, "c": 5.45}, "sites": [["Y", "4c", 0, 0.2965, 0.25], ["Pt", "4c", 0, 0.595, 0.25], ["Cu", "4a", 0, 0, 0]], "relaxed_in": "r²SCAN", "starting_structure": "a calculated one from the Alexandria database"}, "values": {"mean_charges_e": {"Y": 1.74, "Pt": -1.6, "Cu": -0.14}, "mean_basin_volumes_Å3": {"Y": 14.8, "Pt": 25.6, "Cu": 15.4}}, "ground_state": {"method": "r²SCAN", "program": "our DFT code", "energy_above_hull_meV_per_atom": 41, "magnetic_order": "none"}, "run_times": {"this_property": ["Our DFT code, r²SCAN single point with Bader charges (6 atoms, 750 k-points): 23 s on 4 vCPUs (AMD EPYC)."]}}